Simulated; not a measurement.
{"formula": "TiO(SO4)·H2O", "space_group": "P2_12_12_1", "property": "surface energy and band edges", "of": {"face": "(0 1 0)", "termination": "O, with Ti at 0.18 Å, O at 0.60 Å, O at 0.82 Å, O at 1.04 Å, OSH2 at 1.32 Å, O at 1.81 Å, O at 2.20 Å, OSH2 at 2.69 Å, O at 2.98 Å, O at 3.20 Å, O at 3.42 Å, Ti at 3.84 Å, O at 4.02 Å, O at 4.33 Å, Ti at 4.51 Å, O at 4.93 Å, O at 5.15 Å, O at 5.36 Å and OSH2 at 5.65 Å beneath it as cut"}, "method": {"name": "r²SCAN on a slab, with HSE06 for the band edges that are marked so", "program": "dft", "known_error": "In our tests on ten faces, ionisation energies were on average 0.4 eV off in HSE06 and 0.8 in r²SCAN, and up to 1.1 and 1.7 too low (MgO), and seven faces' affinities 0.3 and 0.4 eV off on average, and up to 0.9 and 1.2; the surface energy is untested."}, "notes": ["The band edges are the crystal's own, and leave out the face's states in the gap.", "The cut breaks 8.0 Ti–O (1.84 to 1.96 Å) bonds per nm², for the two new faces together.", "The slab is bare and stoichiometric. A learned potential (PET-OMat) chose its cut and starting positions, from which r²SCAN relaxed it, with its middle held. A reconstruction may have been missed.", "The remaining notes are on the crystal's structure and ground state.", "In a wide-gap oxide of Ti, V, Nb, Ta, Mo or W, the gap in r²SCAN is typically 0 to 15% below the measured edge of absorption, by our tests."], "caution": "Some of these results are doubtful; see the notes after them.", "values": {"surface_energy_J_per_m2": 0.49, "ionisation_energy_eV": 8.93, "electron_affinity_eV": 5.87, "ionisation_energy_hse06_eV": 9.73, "electron_affinity_hse06_eV": 5.53, "gap_at_face_eV": 2.89, "empty_surface_states_below_conduction_bottom_eV": 0.16, "tensile_surface_stress_averaged_over_directions_N_per_m": 0.3, "outer_atoms_move_out_from_slab_middle_A": {"O": -0.05}}, "structure": {"cell": {"a": 5.1, "b": 8.654, "c": 9.822}, "sites": [["Ti", "4a", 0.2437, 0.2114, 0.3794], ["H", "4a", 0.0727, 0.0752, 0.9502], ["H", "4a", 0.1143, 0.9274, 0.4689], ["S", "4a", 0.2334, 0.5847, 0.3241], ["O", "4a", 0.0342, 0.1374, 0.2108], ["O", "4a", 0.0399, 0.7321, 0.0212], ["O", "4a", 0.0728, 0.337, 0.738], ["O", "4a", 0.2193, 0.3876, 0.9685], ["O", "4a", 0.2348, 0.0226, 0.9256], ["O", "4a", 0.251, 0.5845, 0.7922]], "relaxed_in": "r²SCAN", "starting_structure": "a calculated one from the Materials Project", "slab": {"atoms": 120, "thickness_A": 26.0, "surface_cell": {"a": 5.1, "b": 9.82, "gamma": 90.0}}}, "ground_state": {"method": "r²SCAN", "program": "dft", "energy_above_hull_meV_per_atom": 0, "magnetic_order": "none"}, "notes_on_the_results": {"notes": ["Relaxing moves O atoms by up to 2.0 Å, so the values are of a face that has rearranged, and may no longer end as it was cut."]}, "run_times": {"this_property": ["The learned potential PET-OMat, first guess at the structure, which DFT may not use (40 atoms): 14 s on 4 vCPUs (Intel Xeon).", "The learned potential PET-OMat, screening and relaxations of candidate slabs, 4 runs: from 3.8 min (at most 128 atoms, 1 face) to 16 min (at most 128 atoms, 10 faces) on 16 vCPUs, summing to 36 min.", "r²SCAN relaxation in a fixed cell, 6 runs (cell with vacuum): from 35 s (80 atoms, 8 k-points, 9 steps) to 2.1 min (200 atoms, 4 k-points, 11 steps) on 16 vCPUs, summing to 7.9 min.", "r²SCAN single point, 9 runs (cell with vacuum): from 12 s (80 atoms, 6 k-points) to 78 s (200 atoms, 6 k-points) on 16 vCPUs, summing to 5.3 min.", "r²SCAN single point, 3 runs (40 atoms, 36 k-points): 36 to 47 s each on 4 vCPUs (Intel Xeon), summing to 2.0 min.", "r²SCAN single point with band energies, 3 runs (cell with vacuum): from 86 s (120 atoms, 12 k-points, bands at 18 k-points) to 2.4 min (200 atoms, 6 k-points, bands at 14 k-points) on 16 vCPUs (AMD EPYC), summing to 5.4 min.", "r²SCAN single point with band energies, 2 runs (40 atoms, bands at 1 k-point): 23 s (16 k-points) and 26 s (18 k-points) on 4 vCPUs (Intel Xeon).", "HSE06 single point with band energies (40 atoms, 18 k-points, bands at 1 k-point): 30 s on 16 vCPUs (AMD EPYC).", "HSE06 single point, 3 runs (cell with vacuum): from 82 s (80 atoms, 6 k-points) to 2.8 min (120 atoms, 4 k-points) on 16 vCPUs (AMD EPYC), summing to 6.2 min.", "Together these used 17 vCPU-hours.", "These runs were for 3 cuts of its faces together."]}}